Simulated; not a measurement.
{"formula": "SrAu2GaSn", "space_group": "P4/nmm", "property": "Mössbauer parameters", "of": {"nucleus": "197Au"}, "method": {"name": "r²SCAN", "program": "dft", "known_error": "Those of linear gold(I) were 11 to 38% too small, and those of square-planar gold(III) up to 1.9 mm/s off, most of all where the measured one is near zero."}, "notes": ["Spin–orbit coupling is left out, which can move the gradients at and beside Au and Sn. In our tests it moved some heavy elements' by next to nothing, and Bi's in Bi₂Se₃ by over half.", "The line was fitted to shifts from −1.47 to +2.45 mm/s, so one outside that range may be further off."], "caution": "Some of these results are doubtful; see the notes after them.", "structure": {"origin_choice": 2, "cell": {"a": 4.631, "c": 10.816}, "sites": [["Sr", "2c", 0.25, 0.25, 0.2364], ["Au", "2a", 0.75, 0.25, 0], ["Au", "2c", 0.25, 0.25, 0.6547], ["Ga", "2c", 0.25, 0.25, 0.8878], ["Sn", "2b", 0.75, 0.25, 0.5]], "relaxed_in": "r²SCAN", "starting_structure": "a calculated one from the Open Quantum Materials Database"}, "values": {"sites": {"Au1": {"isomer_shift_mm_per_s": null, "quadrupole_splitting_mm_per_s": 1.4, "Vzz_1e21_V_per_m2": 13.2, "asymmetry": 0, "Vzz_axis": "along c"}, "Au2": {"isomer_shift_mm_per_s": null, "quadrupole_splitting_mm_per_s": -0.82, "Vzz_1e21_V_per_m2": -7.7, "asymmetry": 0, "Vzz_axis": "along c (towards a neighbouring Ga)"}}}, "ground_state": {"method": "r²SCAN", "program": "dft", "energy_above_hull_meV_per_atom": 0, "magnetic_order": "none"}, "notes_on_the_results": {"notes": ["The parameters are for atoms at rest. Velocities are for the γ ray of 77.3 keV. The splitting has the sign of eQVzz, for the ground level's tabulated quadrupole moment Q of +547 mb (Stone, IAEA, INDC(NDS)-0833, 2021). A site's number counts its element's sites in the structure's order.", "At Au1 the isomer shift comes out as +3.98 mm/s.", "At Au2 the isomer shift comes out as +3.71 mm/s.", "At Au2, a coarser mesh of k-points changes the quadrupole splitting by 0.05 mm/s.", "By Löwdin's projections in the DFT code, Au1's d orbitals hold 9.61 electrons, and dxy + dx²−y² − (dxz + dyz)/2 − dz² is −0.02, with z along the axis of Vzz; Au2's d orbitals hold 9.62 electrons, and dxy + dx²−y² − (dxz + dyz)/2 − dz² is +0.02, with z along the axis of Vzz. These counts move charge from anions to cations, so they compare only between sites with like neighbours, and to about 0.03 electron. A positive imbalance makes Vzz more positive, but uneven p orbitals, which aren't counted, often outweigh it.", "The isomer shift is against a source in Pt, from the density at the nucleus by a straight line that is fitted to the measured shifts of 12 sites. It misses those by nearly a fifth of their range, so the shift isn't given as a value."]}, "run_times": {"this_property": ["r²SCAN single point with electric field gradients (10 atoms, 1,690 k-points): 2.1 min on 4 vCPUs (Intel Xeon).", "r²SCAN single point with electric field gradients on a coarser k-mesh as a check (10 atoms, 784 k-points): 36 s on 4 vCPUs (Intel Xeon).", "r²SCAN single point (10 atoms, 384 k-points): 29 s on 4 vCPUs (AMD EPYC).", "Together these used 13 vCPU-minutes."]}}